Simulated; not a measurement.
{"formula": "AgC4N3", "space_group": "Ima2", "property": "band gap", "method": {"name": "HSE06, without phonons or spin–orbit coupling, but for the values that name the coupling", "program": "dft", "known_error": "In our tests on crystals other than halides to which it gave 4 to 6 eV, HSE06 missed 14 measured band gaps by 0.4 eV on average, nearly always too narrow, and 28 edges of absorption by as much, either way."}, "notes": ["HSE06's band edges were sought on its k-mesh, at points where the ground state's bands lie at or near their edges, and where its own levels pointed to a narrower gap. So a place that symmetry doesn't fix is usually taken from those bands, and is only rough.", "Coordinates of k are in the reciprocal axes of the conventional cell."], "structure": {"cell": {"a": 7.871, "b": 9.46, "c": 6.376}, "sites": [["Ag", "4b", 0.25, 0.1395, 0], ["C", "4b", 0.25, 0.5525, 0.0733], ["C", "4b", 0.25, 0.6247, 0.8824], ["C", "8c", 0.0955, 0.6599, 0.7889], ["N", "4b", 0.25, 0.0054, 0.7336], ["N", "8c", 0.0355, 0.1893, 0.2169]], "relaxed_in": "r²SCAN+rVV10", "starting_structure": "a measured one from the Crystallography Open Database"}, "values": {"band_gap_eV": 4.67, "gap_type": "indirect", "valence_top_at": "near k = (0.33, 0, 0)", "conduction_bottom_at": "near k = (0, 0.44, 0)", "least_direct_gap_eV": 4.71, "least_direct_gap_at": "near k = (0.33, 0, 0)", "band_gap_with_spin_orbit_eV": 4.66}, "ground_state": {"method": "r²SCAN+rVV10", "program": "dft", "energy_above_hull_meV_per_atom": 525, "band_gap_eV": 3.68, "magnetic_order": "none"}, "notes_on_the_results": {"notes": ["The gap with spin–orbit coupling is HSE06's, less the 0.01 eV that the coupling takes from the gap in r²SCAN on this structure."]}, "run_times": {"this_property": ["HSE06 single point with band energies (16 atoms, 3×3×3 k-mesh, bands at 9 k-points): 23 s on 16 vCPUs (AMD EPYC).", "r²SCAN single point, 2 runs (16 atoms): 7 s (45 k-points) and 17 s (160 k-points) on 4 vCPUs.", "r²SCAN single point with band energies, 3 runs (16 atoms, 45 k-points): from 9 s (bands at 22 k-points) to 31 s (bands at 52 k-points) on 4 vCPUs, summing to 55 s.", "r²SCAN+SOC single point with band energies (16 atoms, 45 k-points, with a search for the band edges over many further k-points): 24 s on 16 vCPUs (AMD EPYC).", "Together these used 18 vCPU-minutes.", "Of these, the runs added for a study of the band edges with spin–orbit coupling (methods run: r²SCAN, r²SCAN+SOC) used 12 vCPU-minutes.", "A calculation may also rest on runs that weren't added for it."]}}